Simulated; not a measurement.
{"formula": "Fe2NiCu", "space_group": "P4mm", "property": "plasma frequency and Fermi velocity", "method": {"name": "r²SCAN", "program": "The DFT code and BoltzTraP2 26.3.1", "known_error": "In our tests on 28 metals, its plasma frequencies missed the measured ones by 13% in the median and were mostly too high, most of all in the magnets Fe and FeSn, at 1.7 and 2.6 times the measured."}, "notes": ["BoltzTraP2 interpolated the bands from 385 irreducible k-points. The sums over the Fermi surface are at 300 K, without spin–orbit coupling. The plasma frequency is Drude's, unscreened. All electrons are taken to have one mean free path λ, which isn't calculated. Correlations that make electrons heavier are left out.", "These are the figures of the magnetic order that is given, and can change much with that order.", "The remaining notes are on the crystal's structure and ground state.", "r²SCAN puts the magnetic metals Cr, Fe and Co too low in energy beside many of their compounds, so one that has been made can seem unstable, most of all where that element is among its competing phases.", "r²SCAN can give a metal moments that are too large, or that the real one lacks, and can choose the wrong order."], "structure": {"cell": {"a": 2.495, "c": 7.362}, "sites": [["Fe", "1a", 0, 0, 0], ["Fe", "1b", 0.5, 0.5, 0.2624], ["Ni", "1a", 0, 0, 0.5022], ["Cu", "1b", 0.5, 0.5, 0.7429]], "relaxed_in": "r²SCAN", "starting_structure": "a calculated one from the Alexandria database"}, "values": {"plasma_frequency_eV": 6.26, "rms_fermi_velocity_1e5_m_per_s": 5.06, "resistivity_times_mean_free_path_1e-16_ohm_m2": 8.3, "lowest_plasma_frequency_eV": 5.99, "highest_plasma_frequency_eV": 6.39, "resistivity_times_mean_free_path_along_best_axis_1e-16_ohm_m2": 7.37, "resistivity_times_mean_free_path_along_worst_axis_1e-16_ohm_m2": 11.1, "spin_polarisation_of_current_percent": 64}, "ground_state": {"method": "r²SCAN", "program": "dft", "energy_above_hull_meV_per_atom": 86, "magnetic_order": "ferromagnetic"}, "notes_on_the_results": {"notes": ["The plasma frequency is 6.39 eV in the ab plane and 5.99 along c, with a root mean square of 6.26.", "The resistivity times λ is 7.37 × 10⁻¹⁶ Ω m² in the ab plane and 11.1 along c, with a harmonic mean of 8.30.", "The mean plasma frequency is 5.67 eV for the majority spin and 2.66 eV for the minority spin, which add in squares. In these sums the two spins have 0.14 and 0.53 states per eV and atom, with root-mean-square velocities of 9.87 and 2.43 × 10⁵ m/s. With one relaxation time, the current's spin polarisation is 64%, in favour of the majority spin."]}, "run_times": {"this_property": ["r²SCAN single point with band energies (4 atoms, 4,332 k-points, bands at 164 k-points, spin-polarised): 90 s on 4 vCPUs (Intel Xeon).", "r²SCAN single point with band energies, 2 runs (4 atoms, 4,332 k-points, spin-polarised): 33 s (bands at 385 k-points) and 33 s (bands at 320 k-points) on 16 vCPUs (Intel Xeon).", "BoltzTraP2, band interpolation and Boltzmann transport, 2 runs (4 atoms, 9 bands): 19 s (164 irreducible k-points) and 21 s (385 irreducible k-points) on 4 vCPUs (Intel Xeon).", "Together these used 26 vCPU-minutes."]}}